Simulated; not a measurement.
{"formula": "Li2MnCr3O8", "space_group": "C2/m", "property": "band gap", "method": {"name": "HSE06, without phonons or spin–orbit coupling", "program": "The DFT code, with its own PAW data", "known_error": "In our tests on 44 magnetic insulators of 3d metals, HSE06 missed the measured gap, mostly an edge of absorption, by 0.7 eV on average, and was usually too wide."}, "notes": ["HSE06 can hold up moments and open a false gap in a compound that is really a metal, as many with one d electron or a mixed valence are.", "The remaining notes are on the crystal's structure and ground state.", "r²SCAN+U can choose the wrong magnetic order, or give one to a crystal that really has none.", "With a U, an order of the d orbitals can distort a crystal far more than it really does."], "caution": "The crystal's structure or ground state is in some doubt; see the notes after the results.", "structure": {"cell": {"a": 9.991, "b": 5.831, "c": 5.786, "beta": 125.32}, "sites": [["Li", "4i", 0.374, 0, 0.1186], ["Mn", "2a", 0, 0, 0], ["Cr", "2c", 0, 0, 0.5], ["Cr", "4f", 0.25, 0.25, 0.5], ["O", "4i", 0.234, 0, 0.2535], ["O", "4i", 0.2428, 0, 0.7087], ["O", "8j", 0.0118, 0.2239, 0.2536]], "relaxed_in": "r²SCAN+U (U = 1.7 eV on Mn and 1 eV on Cr)", "starting_structure": "a calculated one from the Alexandria database"}, "values": {"band_gap_eV": 0.79, "gap_type": null, "least_direct_gap_eV": null, "sizes_of_the_largest_moments_within_atomic_spheres_μB": {"Mn": 2.82, "Cr": 2.57}}, "ground_state": {"method": "r²SCAN+U", "program": "dft", "energy_above_hull_meV_per_atom": 12, "band_gap_eV": 0.0, "magnetic_order": "ferrimagnetic", "kind_of_order_is_decided_in_this_method": false}, "notes_on_the_results": {"notes": ["By itself the majority spin has a gap of 0.79 eV, and the minority spin one of 3.22.", "The band edges were sought over the whole zone, but the least direct gap wasn't.", "HSE06's state is the lowest that the DFT code found in a search among other orbitals, spin states and valences, in the ground state's cell and magnetic order.", "It lies 4.8 meV per atom below the state that HSE06 reaches without a search, which over the whole zone has no gap, or one under 0.05 eV.", "Atoms of Cr whose moments are alike in size in r²SCAN+U, at about 2.09 μB, have from 1.92 to 2.49 μB in it.", "Its electrons have less symmetry than the structure, which wasn't relaxed in that state.", "A distortion would probably widen the gap.", "The search can miss a lower state, and doesn't try orders of the charges or orbitals that need a larger cell.", "The gap is from a k-mesh of 125 points, and changes by under 1% on one of 343.", "The structure was relaxed as a metal's, since r²SCAN+U leaves it no gap.", "The remaining notes are on the crystal's structure and ground state.", "The crystal's relaxation began in space group R-3m with 14 atoms in the primitive cell, and didn't keep that symmetry.", "The magnetic order is undecided, since the lowest states are too close to rank with confidence.", "Against the structure on which the magnetic orders were first compared, the lowest one's relaxation strains the crystal by up to 1.1% and shifts atoms by up to 0.07 Å.", "The crystal comes out as a metal with its U, which suits insulators: a U favours moments, and an order of charges or orbitals that would open a gap can be missed."]}, "run_times": {"this_property": ["HSE06 single point (14 atoms, 5×5×5 k-mesh, spin-polarised): 90 s on 16 vCPUs (Intel Xeon).", "HSE06 search for a lower state of the electrons (14 atoms, 5×5×5 k-mesh, spin-polarised): 20 min on 16 vCPUs (Intel Xeon).", "HSE06 single point with a search for the band edges (14 atoms, 5×5×5 k-mesh, spin-polarised): 2.7 min on 16 vCPUs (Intel Xeon).", "HSE06 single point with a search for the band edges, on a denser k-mesh (14 atoms, 7×7×7 k-mesh, spin-polarised): 6.5 min on 16 vCPUs (Intel Xeon).", "HSE06 single point, repeated for the band edges of the state without a search (14 atoms, 5×5×5 k-mesh, spin-polarised): 53 s on 16 vCPUs (Intel Xeon).", "HSE06 single point for the band edges of the state without a search (14 atoms, 5×5×5 k-mesh, spin-polarised): 74 s on 16 vCPUs (Intel Xeon).", "Together these used 8.8 vCPU-hours."]}}